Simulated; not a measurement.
{"formula": "InCl3", "space_group": "C2/m", "property": "the formation energy and the cohesive energy", "method": {"name": "the RPA on formation and cohesion, starting from the crystal as relaxed in r²SCAN+rVV10", "program": "VASP 6.6.1", "as_run": ["VASP calculated the energy by the RPA, with exact exchange, on r²SCAN's orbitals, for the structure that r²SCAN+rVV10 relaxed, and moved no atom."], "by_quantity": ["formation energy, cohesive energy: RPA"], "in_general": "Exact exchange plus correlation in the random-phase approximation (RPA), on r²SCAN's orbitals, for the relaxed crystal, its elements and most free atoms, without vibrations. It takes metals and magnets. In our tests it missed 41 measured formation enthalpies by 0.05 eV per atom on average, and r²SCAN by 0.07. Twelve light insulators' cohesive energies were 0.1 to 0.4 eV per atom below the measurements in Goldzak et al. (2022). VASP gives the exchange and correlation energies. In a second check, our DFT code repeats them for the crystal and most elements, but no free atom. Our own scripts combine and extrapolate runs with several cutoffs, k-meshes, boxes and frozen cores.", "caveats": ["The error is judged from the changes with the k-mesh and from tests against a second program. The cohesive energy's error also has an allowance for the free atoms, which is largest, and partly a guess, for an open d shell. Both errors leave out the RPA's own error.", "The RPA's orbitals, r²SCAN's and not PBEsol's, were chosen here partly because they matched measured energies and volumes slightly better, in tests that may have included this crystal."]}, "notes": ["VASP calculated the energy by the RPA, with exact exchange, on r²SCAN's orbitals, for the structure that r²SCAN+rVV10 relaxed, and moved no atom.", "The exact exchange has a correction for the frozen outer core of In, from separate runs with and without those shells in the valence.", "The error is judged from the changes with the k-mesh and from tests against a second program. The cohesive energy's error also has an allowance for the free atoms, which is largest, and partly a guess, for an open d shell. Both errors leave out the RPA's own error. Between two forms of one formula the elements cancel, which usually leaves an error of 0.01 to 0.025 eV per atom. The calculations went as far as 27 k-points for InCl₃, with reduced cutoffs on the finest mesh."], "structure": {"cell": {"a": 6.413, "b": 11.092, "c": 6.277, "beta": 109.52}, "sites": [["In", "4g", 0, 0.1664, 0], ["Cl", "4i", 0.2269, 0, 0.2457], ["Cl", "8j", 0.2458, 0.1751, 0.758]], "relaxed_in": "r²SCAN+rVV10", "starting_structure": "a calculated one from the Materials Cloud three-dimensional crystals database, as copied in the data set Massive Atomic Diversity"}, "values": {"formation_energy_by_the_RPA_in_eV_per_atom": -1.33, "cohesive_energy_by_the_RPA_in_eV_per_atom": 2.82}, "notes_on_the_results": {"notes": ["Formation energy by the RPA: −1.33 ± 0.03 eV per atom, from fcc In (space group Fm-3m) and Cl₂ molecules, whose energies were found beforehand. Solid In is as r²SCAN+rVV10 relaxed it.", "r²SCAN+rVV10 itself gives a formation energy of −1.461 eV per atom.", "Cohesive energy by the RPA: 2.82 ± 0.05 eV per atom, from free atoms, without zero-point motion. For comparison, it gives 2.47 for fcc In and 1.16 for Cl₂ molecules, in eV per atom.", "r²SCAN+rVV10 itself gives a cohesive energy of 3.11 eV per atom. On the same structure as the RPA, exact exchange alone gives 1.9 eV per atom. All of these leave out spin–orbit coupling, which lowers a free atom of In, whose shell is open. That alone would make a measured cohesive energy lower, by up to about 0.08 eV per atom."], "on_the_method": {"uncertainty_of_the_calculation": {"formation energy": "0.03 eV per atom", "cohesive energy": "0.05 eV per atom"}}}, "run_times": {"this_calculation": ["Choice of k-meshes: 2 s on 4 vCPUs (Intel Xeon).", "VASP, r²SCAN ground state, 4 runs (8 atoms): from 18 s (12 k-points) to 64 s (6×6×6 k-mesh) on 16 vCPUs (AMD EPYC), summing to 2.3 min.", "VASP, RPA@r²SCAN total energy with its ground state (8 atoms, 2×2×2 k-mesh, 400 eV cutoff, all bands, 267 eV response cutoff): 23 min on 32 vCPUs (AMD EPYC).", "VASP, EXX@r²SCAN energy with its ground state, 2 runs (8 atoms, 2×2×2 k-mesh): 37 to 55 s each on 16 vCPUs (AMD EPYC).", "VASP, RPA@r²SCAN total energy at reduced cutoffs with its ground state (8 atoms, 2×2×2 k-mesh, 320 eV cutoff, bands to 220 eV, 150 eV response cutoff): 5.0 min on 16 vCPUs (AMD EPYC).", "VASP, RPA@r²SCAN total energy at reduced cutoffs with its ground state, 2 runs (8 atoms, 320 eV cutoff, bands to 220 eV, 150 eV response cutoff): 8.0 min (12 k-points) and 21 min (3×3×3 k-mesh) on 32 vCPUs (AMD EPYC).", "Together these used 30 vCPU-hours."]}}